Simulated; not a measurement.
{"formula": "Mg8Cu2In", "space_group": "C2/m", "property": "electric field gradients and quadrupole couplings", "method": {"name": "r²SCAN", "program": "dft", "known_error": "In our tests on 74 crystals, 83 quadrupole couplings of various elements lay typically 10% from the measured ones, and within 25% four times in five, though small ones can be far off."}, "notes": ["The gradients are for atoms at rest. Vzz is the tensor's principal value of largest size. A coupling is the size of eQVzz/h, for the isotope's tabulated quadrupole moment Q (Stone, IAEA, INDC(NDS)-0833, 2021). A site's number counts its element's sites in the structure's order.", "Spin–orbit coupling is left out, which can move the gradients at and beside In. In our tests it moved some heavy elements' by next to nothing, and Bi's in Bi₂Se₃ by over half."], "caution": "Some of these results are doubtful; see the notes after them.", "values": {"sites": {"Mg1": {"Vzz_1e21_V_per_m2": -2.13, "asymmetry": 0.85, "isotope": "25Mg", "quadrupole_coupling_size_MHz": 10.2, "highest_NQR_line_MHz": 2.78}, "Mg2": {"Vzz_1e21_V_per_m2": 0.64, "asymmetry": 0.73, "isotope": "25Mg", "quadrupole_coupling_size_MHz": 3.08, "highest_NQR_line_MHz": 0.853}, "Mg3": {"Vzz_1e21_V_per_m2": 1.13, "asymmetry": 0.99, "isotope": "25Mg", "quadrupole_coupling_size_MHz": 5.43, "highest_NQR_line_MHz": 1.44}, "Cu": {"Vzz_1e21_V_per_m2": 1.09, "asymmetry": 0.69, "Vzz_axis": "at 62° to its shortest bond (to Mg)", "isotope": "63Cu", "quadrupole_coupling_size_MHz": 5.79, "highest_NQR_line_MHz": 3.12}, "In": {"Vzz_1e21_V_per_m2": -3.0, "asymmetry": 0.86, "isotope": "115In", "quadrupole_coupling_size_MHz": 56.1, "highest_NQR_line_MHz": 8.77}}}, "structure": {"cell": {"a": 7.971, "b": 12.081, "c": 4.924, "beta": 105.62}, "sites": [["Mg", "4g", 0, 0.2481, 0], ["Mg", "4i", 0.3913, 0, 0.2018], ["Mg", "8j", 0.1976, 0.1296, 0.5838], ["Cu", "4h", 0, 0.3128, 0.5], ["In", "2a", 0, 0, 0]], "relaxed_in": "r²SCAN", "starting_structure": "a calculated one from the Alexandria database"}, "ground_state": {"method": "r²SCAN", "program": "dft", "energy_above_hull_meV_per_atom": 73, "magnetic_order": "none"}, "notes_on_the_results": {"notes": ["At Cu, a coarser mesh of k-points changes the gradient by 16%.", "By Löwdin's projections, Cu's d orbitals hold 9.88 electrons, and dxy + dx²−y² − (dxz + dyz)/2 − dz² is −0.01, with z along the axis of Vzz. These counts move charge from anions to cations, so they compare only between sites with like neighbours, and to about 0.03 electron. A positive imbalance makes Vzz more positive, but uneven p orbitals, which aren't counted, often outweigh it.", "At Mg1, Mg2, Mg3 and In, a coarser mesh of k-points may change the gradient by up to a quarter, or by 0.04 × 10²¹ V/m² where it is small.", "Where the asymmetry is near 1, Vzz's sign and axis say little."]}, "run_times": {"this_property": ["r²SCAN single point with electric field gradients, 2 runs (11 atoms): 12 s (384 k-points) and 20 s (896 k-points) on 16 vCPUs (AMD EPYC).", "r²SCAN single point (11 atoms, 384 k-points): 17 s on 16 vCPUs (AMD EPYC).", "Together these used 13 vCPU-minutes."]}}